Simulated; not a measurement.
{"formula": "Ba5Ru2O10", "space_group": "P6_3/mmc", "property": "phonon spectrum", "method": {"name": "harmonic phonons by finite displacements in r²SCAN", "program": "Our DFT code for the forces and phonopy 4.13 for the interpolation, with our own scripts for the force constants and sums", "known_error": "In our tests of r²SCAN, 11 of 136 crystals with a measured structure had an imaginary mode, and in 7 crystals whose lowest mode was at 20i to 73i cm⁻¹, VASP's lay within 9 cm⁻¹ of it."}, "notes": ["The force constants are from frozen waves at 6 distinct wavevectors, on a superlattice that is at least 11 Å across.", "Its magnetic state has less symmetry than its space group, as has any distortion that comes with it, which can split modes, and where it makes two kinds of one named point, the softer is listed.", "The LO–TO splitting is from Born charges and ε∞ found by perturbation theory in our DFT code with PBEsol+U, on the crystal as relaxed in PBEsol+U, with a U of 3.5 eV on Ru, so the longitudinal modes and the highest frequency are less sure than the rest.", "The zone's boundary is listed only where a wave doubles the cell.", "The dispersion's lines are in the reciprocal axes of the conventional cell, and run from Γ up to the wave that doubles the primitive cell. A point with * is interpolated, which is least sure for the lowest branches, and can make a real mode imaginary. At ζ = 0 the longitudinal modes have their shift for that direction. The moments make some equivalent directions unlike. Each line is only one of those, and its indices don't say which. Only the lowest and the highest modes are listed, and … stands for the rest.", "A negative frequency is an imaginary one.", "The remaining notes are on the crystal's structure and ground state.", "A real form can lie above another if it is made at high pressure or temperature. DFT can also misrank two forms, as r²SCAN puts rutile above anatase, and hcp Co above bcc.", "r²SCAN can choose the wrong magnetic order, or give one to a crystal that really has none."], "caution": "Some of these results are doubtful; see the notes after them.", "values": {"has_imaginary_modes": true, "most_imaginary_frequency_cm-1": -112, "most_imaginary_at": "M", "highest_frequency_cm-1": 736, "optical_frequencies_at_gamma_cm-1": [-108, -108, -106, -106, 47, 48, 48, 48, 66, 74, 81, 82, 82, 82, 88, 88, 92, 92, 99, 99, 100, 104, 105, 107, 108, 108, 110, 110, 116, 116, 119, 120, 120, 125, 125, 127, 132, 132, 137, 137, 143, 160, 160, 166, 167, 184, 185, 185, 185, 223, 223, 233, 242, 250, 251, 251, 252, 308, 310, 311, 313, 313, 314, 315, 317, 334, 367, 367, 367, 367, 367, 367, 370, 423, 426, 426, 426, 427, 479, 490, 490, 490, 490, 542, 569, 572, 583, 583, 584, 586, 587, 594, 595, 598, 598, 680, 730, 734, 736], "frequencies_at_zone_boundary_cm-1": {"M": [-112, -111, -97, -87, 44, 46, 57, 58, 68, 69, 72, 76, 80, 82, 82, 83, 85, 86, 86, 88, 90, 93, 94, 98, 100, 108, 116, 118, 119, 120, 122, 125, 130, 132, 133, 138, 138, 140, 142, 144, 144, 148, 150, 158, 159, 166, 189, 193, 199, 202, 214, 218, 221, 226, 250, 251, 252, 253, 262, 262, 299, 301, 303, 304, 310, 316, 323, 326, 338, 339, 340, 351, 365, 365, 394, 395, 413, 425, 426, 430, 439, 455, 482, 489, 489, 499, 526, 533, 546, 554, 586, 588, 597, 600, 642, 644, 665, 673, 676, 679, 713, 714], "L": [-111, -111, -93, -93, 45, 45, 58, 58, 68, 68, 73, 73, 82, 82, 84, 84, 86, 86, 87, 87, 90, 90, 99, 99, 104, 104, 113, 113, 118, 118, 123, 123, 132, 132, 134, 134, 142, 142, 145, 145, 145, 145, 155, 155, 162, 162, 190, 190, 201, 201, 216, 216, 222, 222, 250, 250, 253, 253, 262, 262, 300, 300, 303, 303, 312, 312, 326, 326, 337, 337, 346, 346, 365, 365, 395, 395, 418, 418, 425, 425, 450, 450, 489, 489, 490, 490, 531, 531, 550, 550, 587, 587, 598, 598, 643, 643, 668, 668, 678, 678, 713, 713], "A": [-107, -107, -107, -107, 23, 23, 23, 23, 53, 53, 70, 70, 70, 70, 78, 78, 82, 82, 91, 91, 91, 91, 102, 102, 102, 102, 106, 106, 112, 112, 116, 116, 116, 116, 122, 122, 122, 122, 135, 135, 135, 135, 137, 137, 167, 167, 182, 182, 185, 185, 185, 185, 223, 223, 239, 239, 251, 251, 252, 252, 310, 310, 311, 311, 314, 314, 316, 316, 364, 364, 367, 367, 367, 367, 369, 369, 426, 426, 427, 427, 487, 487, 490, 490, 490, 490, 569, 569, 578, 578, 585, 585, 585, 585, 596, 596, 597, 597, 731, 731, 735, 735]}, "dispersion_cm-1": {"(ζ, 0, 0)": {"ζ = 0": [-108, -108, -106, -76, 0, 0, 0, 47, 47, 48, 48, 66, 74, 81, 82, 82, 88, "…", 673, 680, 730, 734, 736], "ζ = 1/4*": [-109, -109, -95, -75, 30, 41, 48, 56, 58, 61, 66, 67, 69, 75, 80, "…", 674, 678, 706, 722, 725], "ζ = 1/2": [-112, -111, -97, -87, 44, 46, 57, 58, 68, 69, 72, 76, 80, 82, 82, "…", 673, 676, 679, 713, 714]}, "(ζ, ζ, 0)": {"ζ = 0": [-108, -108, -106, -76, 0, 0, 0, 47, 47, 48, 48, 66, 74, 81, 82, 82, 88, "…", 674, 680, 730, 734, 736], "ζ = 1/3*": [-107, -105, -104, -102, 44, 46, 58, 58, 63, 63, 77, 78, 82, 83, 84, 86, "…", 659, 677, 678, 708, 708], "ζ = 1/2": [-112, -111, -97, -87, 44, 46, 57, 58, 68, 69, 72, 76, 80, 82, 82, "…", 673, 676, 679, 713, 714]}, "(0, 0, ζ)": {"ζ = 0": [-108, -108, -106, -106, 0, 0, 0, 47, 47, 48, 48, 66, 76, 81, 82, 82, 82, "…", 598, 722, 730, 734, 736], "ζ = 1/4*": [-108, -108, -107, -106, 12, 12, 28, 35, 36, 59, 59, 64, 76, 78, 78, 81, "…", 598, 725, 731, 734, 736], "ζ = 1/2": [-107, -107, -107, -107, 23, 23, 23, 23, 53, 53, 70, 70, 70, 70, 78, 78, 82, 82, 91, 91, 91, 91, 101, 101, 102, 102, 106, 106, 112, 112, 116, 116, "…", 585, 585, 596, 596, 597, 597, 731, 731, 735, 735]}}, "density_of_states": {"bin_width_cm-1": 40, "percent_of_modes": [1, 9, 17, 13, 5, 5, 5, 6, 5, 4, 4, 2, 4, 3, 4, 2, 3, 3, 1], "percent_imaginary": 3.9}, "mean_frequency_cm-1": null, "zero_point_energy_meV_per_atom": null, "vibrational_entropy_J_per_K_mol_atoms": null, "isochoric_heat_capacity_J_per_K_mol_atoms": null}, "structure": {"cell": {"a": 5.969, "c": 17.891}, "sites": [["Ba", "2c", "1/3", "2/3", 0.25], ["Ba", "4e", 0, 0, 0.1355], ["Ba", "4f", "1/3", "2/3", 0.0155], ["Ru", "4f", "1/3", "2/3", 0.6733], ["O", "2a", 0, 0, 0], ["O", "6h", 0.813, 0.626, 0.25], ["O", "12k", 0.4878, 0.9756, 0.6165]], "relaxed_in": "r²SCAN", "starting_structure": "a measured one from the Crystallography Open Database"}, "ground_state": {"method": "r²SCAN", "program": "our DFT code", "energy_above_hull_meV_per_atom": 9, "magnetic_order": "antiferromagnetic"}, "notes_on_the_results": {"notes": ["There are imaginary modes at 6 of the 6 wavevectors that were calculated. The lowest calculated mode is 112i cm⁻¹ at M. It has 84% of its kinetic energy on O and 15% on Ba, and moves the atoms mostly perpendicular to c. O moves furthest. So the crystal would distort at 0 K, unless zero-point motion prevents it. Heat can make such a structure stable, which harmonic phonons can't show.", "The optical frequencies at Γ are without the shift of the longitudinal modes, which takes none above the highest.", "The sums over the modes don't count as values, since they need every mode to be real. With every imaginary mode, which is 3.9% of all, taken as a real one of the same size, the sums over the zone give a mean frequency of 273 cm⁻¹, a zero-point energy of 50.7 meV per atom, and at 298 K an entropy of 27.3 and a heat capacity of 20.9 J/(K·mol of atoms). The lowest gap in the spectrum runs from 262 to 299 cm⁻¹.", "The forces are those of its calculated antiferromagnetic order at 0 K.", "The remaining notes are on the crystal's structure and ground state.", "The crystal lies 9 meV per atom above another structure of this formula, one built by analogy with a form of Ba₅Nb₂O₁₀, in space group C222_1.", "Without a U, the gap in r²SCAN of a compound with moments on an open d shell can be several times too narrow.", "The ground state leaves out spin–orbit coupling, which is strong on Ru, and can change or remove the moments, and with them the order and any gap."]}, "run_times": {"this_property": ["Our DFT code, r²SCAN single point, 141 runs (spin-polarised): from 63 s to 6.4 min (both of those: 68 atoms, 32 k-points) on 16 vCPUs, summing to 6.6 h.", "Our DFT code, PBEsol+U single point, 3 runs (68 atoms, spin-polarised): from 18 s (12 k-points) to 47 s (48 k-points) on 16 vCPUs (AMD EPYC), summing to 1.9 min.", "Our DFT code, PBEsol+U relaxation, 2 runs (68 atoms, spin-polarised): 35 s (24 k-points, 2 steps) and 39 s (12 k-points, 7 steps) on 16 vCPUs (AMD EPYC).", "Our DFT code, PBEsol+U single point with band energies, 2 runs (68 atoms, 48 k-points, spin-polarised): 55 s (bands at 15 k-points) and 2.0 min (bands at 45 k-points) on 16 vCPUs (AMD EPYC).", "Our DFT code, PBEsol+U DFPT permittivity and Born charges with their ground state (68 atoms, 30 k-points, 48-point k-mesh for the field's response in a reduced basis, spin-polarised): 57 min on 32 vCPUs (Intel Xeon).", "phonopy, phonon spectrum and thermal properties from given force constants (34 atoms): 6 s on 4 vCPUs (AMD EPYC).", "phonopy, phonon density of states from given force constants (34 atoms): 3 s on 4 vCPUs (AMD EPYC).", "phonopy, phonon dispersion from given force constants (34 atoms): 2 s on 4 vCPUs (AMD EPYC).", "Together these used 137 vCPU-hours."]}}